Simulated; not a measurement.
{"formula": "MgCdTe2", "space_group": "R3m", "property": "surface energy and band edges", "of": {"face": "(0 1 -1 5)", "terminations": ["Te, with Mg at 0.41 Å beneath it as cut", "Cd, with Te at 0.34 Å beneath it as cut"]}, "method": {"name": "r²SCAN+rVV10 on a slab", "program": "dft"}, "notes": ["The cut breaks 4.4 Mg–Te (2.79 Å) and 2.2 Cd–Te (2.82 Å) bonds per nm², for the two new faces together.", "The slab's two sides differ, so its energy and stress are their means, and any pair of numbers is in the order of the terminations.", "The slab is bare and stoichiometric. A learned potential (PET-OMat) chose its cut.", "The values leave out spin–orbit coupling.", "The remaining notes are on the crystal's structure and ground state.", "The gap in r²SCAN+rVV10 is typically 20 to 30% too narrow, by our tests.", "With spin–orbit coupling a gap in r²SCAN+rVV10 is usually too narrow, so it needn't be nearer the real one than the gap without."], "caution": "Some of these results are doubtful; see the notes after them.", "structure": {"cell": {"a": 4.585, "c": 22.399}, "sites": [["Mg", "3a", 0, 0, 0], ["Cd", "3a", 0, 0, 0.4986], ["Te", "3a", 0, 0, 0.3725], ["Te", "3a", 0, 0, 0.8755]], "relaxed_in": "r²SCAN+rVV10", "starting_structure": "a calculated one from the Alexandria database", "slab": {"atoms": 28, "thickness_A": 20.8, "surface_cell": {"a": 4.58, "b": 10.24, "gamma": 77.1}}}, "values": {"mean_surface_energy_J_per_m2": null, "ionisation_energy_eV": null, "electron_affinity_eV": null}, "ground_state": {"method": "r²SCAN+rVV10", "program": "dft", "energy_above_hull_meV_per_atom": 2, "magnetic_order": "none"}, "notes_on_the_results": {"notes": ["As cut, the slab seems to have an electric field inside, from a polar cut or from charge that passes between its sides, and it wasn't relaxed. Another termination of this face needn't have one. Such a field tilts a slab's levels, and makes its energy depend on its thickness. So its figures are unreliable, and none is given as a value."], "on_the_method": {"known_error": "None applies, since it gives no value."}}, "run_times": {"this_property": ["The learned potential PET-OMat, first guess at the structure, which DFT may not use (4 atoms): 10 s on 4 vCPUs (AMD EPYC).", "The learned potential PET-OMat, screening and relaxations of candidate slabs, 4 runs (at most 128 atoms): from 20 s (1 face) to 2.5 min (12 faces) on 16 vCPUs (AMD EPYC), summing to 4.2 min.", "r²SCAN+rVV10 relaxation in a fixed cell, 6 runs (cell with vacuum): from 33 s (28 atoms, 8 k-points, 4 steps) to 58 s (56 atoms, 4 k-points, 7 steps) on 16 vCPUs, summing to 4.8 min.", "r²SCAN+rVV10 single point, 13 runs (cell with vacuum): from 21 s (40 atoms, 4 k-points) to 2.2 min (28 atoms, 72 k-points) on 16 vCPUs, summing to 11 min.", "r²SCAN+rVV10 single point, 7 runs: from 7 s (4 atoms, 99 k-points) to 57 s (4 atoms, 1,584 k-points) on 4 vCPUs (AMD EPYC), summing to 3.0 min.", "r²SCAN+rVV10 single point with band energies, 3 runs (cell with vacuum): from 74 s (40 atoms, 9 k-points, bands at 20 k-points) to 2.0 min (56 atoms, 9 k-points, bands at 14 k-points) on 16 vCPUs (AMD EPYC), summing to 4.8 min.", "r²SCAN+rVV10 single point with band energies (4 atoms, 64 k-points, bands at 1 k-point): 6 s on 4 vCPUs (AMD EPYC).", "HSE06 single point (4 atoms, 64 k-points): 8 s on 16 vCPUs (AMD EPYC).", "HSE06 single point, 2 runs (28 atoms, cell with vacuum): 6.7 min (3 k-points) and 12 min (4 k-points) on 16 vCPUs (AMD EPYC).", "HSE06 single point (40 atoms, 4 k-points, cell with vacuum): 23 min on 32 vCPUs (AMD EPYC).", "Together these used 24 vCPU-hours.", "These runs were for 5 cuts of its faces together."]}}